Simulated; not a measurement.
{"formula": "Ca3Cu3Ga8", "space_group": "Immm", "property": "relaxed structure and formation energy", "method": {"name": "r²SCAN", "program": "dft", "known_error": "On alloys and other crystals with few anions or none in our tests, it missed measured formation enthalpies by 0.05 eV per atom and volumes by 1.5% on average. Its competing phases and elements may have used any of our builds. Put on one zero, their energies agreed within 0.13 meV per atom in nine of ten, but about one magnetic run in fifty ended in another state."}, "notes": ["A learned potential took the relaxation's first steps, and DFT finished it. No distortion of lower symmetry was looked for, except any that an order of spins or orbitals brings, so the crystal may be unstable against one.", "The hull is built from a list of measured and predicted phases of these elements, in the same method. Most of those were relaxed by a learned potential and then loosely by DFT, which in a few left the potential's cell as it was.", "In our tests the cohesive energies of 22 transition metals missed by 0.4 eV per atom on average, and a compound carries its elements' errors in proportion.", "The states at the Fermi level are averaged over about 0.1 eV.", "A label such as Ca1 counts that element's sites, in the structure's order.", "The formation energy is relative to fcc Ca, fcc Cu and α-Ga.", "Our list of phases has no other structure of this formula, so none was compared."], "structure": {"cell": {"a": 4.216, "b": 9.665, "c": 12.228}, "sites": [["Ca", "2a", 0, 0, 0], ["Ca", "4i", 0, 0, 0.3061], ["Cu", "2d", 0.5, 0, 0.5], ["Cu", "4h", 0, 0.198, 0.5], ["Ga", "8l", 0, 0.2879, 0.1261], ["Ga", "8l", 0, 0.3629, 0.3396]], "relaxed_in": "r²SCAN", "before_relaxation": {"source": "a calculated one from the Alexandria database", "space_group": "Immm", "cell": {"a": 4.288, "b": 9.692, "c": 12.401}, "sites": [["Ca", "2a", 0, 0, 0], ["Ca", "4i", 0, 0, 0.3018], ["Cu", "2d", 0.5, 0, 0.5], ["Cu", "4h", 0, 0.1892, 0.5], ["Ga", "8l", 0, 0.2889, 0.1274], ["Ga", "8l", 0, 0.3615, 0.3427]]}}, "values": {"formation_energy_eV_per_atom": -0.416, "energy_above_hull_meV_per_atom": 20, "cohesive_energy_eV_per_atom": 3.32, "band_gap_eV": 0.0, "states_at_fermi_level_per_eV_per_atom": 0.25, "unenhanced_sommerfeld_coefficient_mJ_per_K2_per_mol_of_atoms": 0.59, "density_g_per_cm3": 5.79, "volume_Å3_per_atom": 17.79, "magnetic_order": "none", "dimensions_of_bonding": 3, "is_polar": false, "nearest_neighbours_Å": {"Cu–Ga": 2.53, "Ca–Cu": 3.05, "Ca–Ga": 3.06}, "neighbours": {"Ca1": "12 Ga (8 at 3.17 and 4 at 3.18 Å), 4 Cu at 3.60 Å and 2 Ca at 3.74 Å", "Ca2": "4 Cu (2 at 3.05 and 2 at 3.17 Å), 12 Ga (8 at 3.06, 2 at 3.53 and 2 at 3.55 Å) and 1 Ca at 3.74 Å", "Cu1": "4 Ga at 2.57 Å, 4 Cu at 2.85 Å and 4 Ca at 3.17 Å [cuboctahedron]", "Cu2": "6 Ga (2 at 2.53 and 4 at 2.62 Å), 2 Cu at 2.85 Å and 2 Ca at 3.05 Å", "Ga1": "3 Cu (1 at 2.57 and 2 at 2.62 Å), 4 Ga (2 at 2.60, 1 at 2.71 and 1 at 3.08 Å) and 4 Ca (2 at 3.06, 1 at 3.18 and 1 at 3.55 Å)", "Ga2": "1 Cu at 2.53 Å, 4 Ga (2 at 2.60, 1 at 2.65 and 1 at 2.71 Å) and 5 Ca (2 at 3.06, 2 at 3.17 and 1 at 3.53 Å)"}, "lowest_mixture_of_other_formulas": [{"formula": "CaCuGa3", "space_group": "Cmcm", "share_of_atoms": 0.612, "formation_energy_eV_per_atom": -0.424, "structure_is_from": "Alexandria"}, {"formula": "CaGa2", "space_group": "P6_3/mmc", "share_of_atoms": 0.245, "formation_energy_eV_per_atom": -0.601, "structure_is_from": "the Materials Project"}, {"formula": "CaCu9Ga4", "space_group": "I4/mcm", "share_of_atoms": 0.143, "formation_energy_eV_per_atom": -0.201, "structure_is_from": "Alexandria"}], "energy_above_that_mixture_meV_per_atom": 20}, "notes_on_the_results": {"notes": ["The relaxed crystal is itself among the listed phases, one from Alexandria.", "No moments survive from a start with parallel spins."]}, "run_times": {"relaxation_and_ground_state": ["The learned potential PET-MAD, first guess at the structure, which DFT may not use (14 atoms): 16 s on 4 vCPUs (AMD EPYC).", "r²SCAN single point, 3 runs (14 atoms): from 15 s (135 k-points, light settings) to 26 s (135 k-points, spin-polarised, light settings) on 4 vCPUs (AMD EPYC), summing to 61 s.", "r²SCAN single point (14 atoms, 375 k-points): 13 s on 16 vCPUs (AMD EPYC).", "r²SCAN relaxation (14 atoms, 160 k-points, 6 steps): 15 s on 16 vCPUs (AMD EPYC).", "r²SCAN single point with band energies (14 atoms, 192 k-points, bands at 166 k-points): 13 s on 16 vCPUs (AMD EPYC).", "Together these used 16 vCPU-minutes."]}}